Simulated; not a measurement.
{"material": "amorphous SiO₂/largely crystalline HfO₂ with an oxide layer of Dy, at 3.6×10¹⁴ cations/cm²", "family": "thinner and thicker dipole layers between amorphous silica and largely crystalline hafnia", "design": {"dopant": "Dy", "codopant": null, "share": 50, "cations": 4}, "added_cations_1e14_per_cm2": {"Dy": 3.63}, "method": "Learned potentials made this structure. NEP89 quenched the two films, and PET-MAD relaxed them, and then, with every mass set to 25 u, melted the middle of the stack at 5000 K, held it at 3200 K for 4.5 ps, cooled it to 1400 K in 9 ps and then to 100 K, and relaxed it. r²SCAN in our DFT code at 500 eV (PAW, Γ point, dipole correction) then relaxed it for up to 12 steps, towards 0.12 eV/Å. Atoms tagged 0 stayed where the potentials put them, and those tagged 2 moved as one body. The undoped stacks' and crystalline oxides' values were calculated beforehand in our DFT code, with the same PAW files. A threshold shift is the vacuum step of a blank, which is the same stack with a layer of HfO₂, less this stack's. The learned potential is poor for open 4f shells, so it melted Y in place of Dy, and only the DFT relaxation tells the two apart. There Dy is trivalent, with its 4f electrons held in the core, so their levels are left out of the gap. The blank's layer has as many cations as this one. What HSE06 adds to the blank is taken from a blank with eight. No cell was tested for whether bonds still join the silica to the hafnia.", "check_against_measurements": "At this dose the method failed its check. With La, Al and Y, mean shifts from the blank were 0.165 V off, where predicting no shift gives 0.166, though the three came out in the measured order. From the stack with no layer, which wasn't the check's zero, they were 0.05 V off. The measured values were interpolated or scaled from other doses, and the other elements and quantities are unchecked at this one. Measured with Dy alone, in other stacks: about −0.25 V from a 1 nm cap, of which an unknown share reached the interface (Van Elshocht et al., Journal of Vacuum Science and Technology B 27, 209, 2009).", "limits": "There is no silicon channel, gate metal or fixed charge, and the layer was put at the interface by hand. The potentials have no explicit long-range electrostatics. PET-MAD's energies favour large dipoles more than r²SCAN's do, so it probably exaggerates differences between layers. The slab's free faces can set its gap. The melt's height is fixed by an assumed volume for each oxide, which the added thickness mostly repeats.", "note": "This is one small glass. Its step scatters from glass to glass by 0.6 to 1.2 V, depending on the layer, so only the mean of many is a prediction. A state's shares are as our DFT code divides it among the atoms, and another division would give other shares.", "caution": "Some of these results are doubtful; see the notes after them.", "zero_of_the_shifts": "The blank only adds HfO₂ to HfO₂, which should shift nothing, yet its vacuum step lies 0.21 ± 0.05 V from that of the stack with no layer, for an unknown cause. So the zero of these shifts is unsure by about that much, and those from the blank were mostly more negative than the measured ones. This layer's mean shift is negative from the blank and positive from the stack with no layer, so the calculation doesn't show which way it moves a threshold.", "threshold_shift_of_all_cells_V": {"mean": -0.096, "standard_error": 0.072, "cells": 127, "mean_from_the_stack_with_no_layer": 0.116}, "r2SCAN": {"vacuum_step_hafnia_less_silica_eV": 0.564, "slab_gap_eV": 2.936, "highest_filled_state_shares": {"Si": 0.01, "O": 0.95, "Hf": 0.03, "Dy": 0.02}, "lowest_empty_state_shares": {"Si": 0.36, "O": 0.63, "Hf": 0.0, "Dy": 0.02}, "threshold_shift_V": -1.745, "largest_force_left_eV_per_angstrom": 0.064, "dopants": {"Dy": {"effective_coordination_number": 5.18, "oxygen_bond_angstrom": 2.255, "share_of_its_oxygens_on_Si": 0.24, "share_of_its_oxygens_on_Hf": 0.76}}, "Si_O_Si_bridges": 45, "oxygens_on_one_Si": 5, "O_O_bonds": 0}, "structure_from_the_learned_potentials": {"cell_angstrom": [10.5, 10.5, 28.0], "elements": "Si O O O O O O O O O Si Si O Si O O O O O Si O O Si Si Si O O Si O O O O O Si Si Si Si O O O Si O Si O O Si O Si O O O O O O O Si Si O O Si O Si Si O O Si O O O O O Si Hf Hf O Hf Hf O O O Hf O Hf O O O O O O O O O O O Hf Hf O O O O O O O O O O O Hf O O O Hf O Hf Hf O Hf O O Hf O Hf Hf O O Hf O O Hf O O Hf Hf O Hf O O O Hf O Hf O O Hf O O Dy O O O Dy Dy Dy O", "tags": "0100100000001111101000011001101000111101010101101010101100100110000111101112121222122222222111221122211212211212121112121222111221112121111212211111111111", "positions_angstrom": [[1.001, 0.464, 6.316], [0.744, 8.956, 10.061], [0.733, 9.462, 5.689], [10.414, 1.648, 5.974], [0.298, 7.278, 12.398], [9.079, 9.995, 8.653], [3.467, 5.588, 7.528], [7.79, 6.24, 5.328], [2.524, 7.428, 5.703], [0.857, 7.606, 7.641], [3.625, 1.691, 6.779], [9.263, 5.832, 5.91], [2.466, 1.251, 10.778], [4.017, 9.855, 13.61], [6.403, 2.608, 12.32], [5.476, 4.623, 11.054], [5.165, 8.751, 13.509], [1.061, 4.887, 7.877], [9.082, 1.801, 12.562], [0.24, 6.236, 8.27], [2.949, 3.075, 7.266], [9.174, 3.035, 8.007], [0.988, 7.881, 6.038], [6.518, 5.725, 10.523], [2.342, 2.868, 10.941], [4.939, 6.402, 5.38], [7.831, 2.153, 5.95], [9.98, 2.052, 11.169], [0.473, 6.33, 9.858], [4.55, 7.909, 7.46], [5.124, 2.099, 10.097], [6.599, 3.22, 8.007], [0.977, 0.293, 7.922], [2.572, 4.368, 8.14], [7.95, 3.024, 12.255], [0.117, 10.167, 9.182], [0.131, 7.596, 10.853], [7.167, 9.284, 10.562], [10.41, 6.859, 5.318], [6.936, 9.672, 15.302], [3.802, 6.824, 6.495], [8.491, 2.714, 10.498], [9.294, 2.764, 6.384], [7.635, 4.848, 9.684], [5.089, 1.95, 6.112], [7.845, 8.146, 11.499], [2.642, 3.842, 9.679], [7.906, 3.385, 8.984], [2.771, 9.483, 12.459], [3.947, 0.714, 8.013], [4.383, 0.703, 12.674], [9.305, 6.053, 7.535], [10.373, 0.812, 10.323], [6.349, 5.993, 7.49], [0.74, 3.048, 11.366], [5.104, 3.084, 11.402], [7.565, 9.588, 8.984], [6.233, 4.165, 5.553], [9.048, 7.759, 10.49], [6.339, 5.727, 5.883], [6.504, 0.295, 8.758], [4.999, 0.672, 9.256], [3.416, 0.11, 11.468], [2.498, 0.951, 5.868], [7.126, 8.416, 7.964], [6.422, 2.822, 6.42], [9.533, 4.225, 5.658], [8.302, 8.551, 12.972], [5.715, 6.876, 9.711], [3.57, 3.221, 11.968], [4.353, 10.071, 10.254], [5.906, 7.376, 8.195], [1.769, 2.693, 18.467], [8.795, 2.906, 18.528], [6.97, 9.393, 18.993], [8.789, 6.995, 22.253], [5.258, 7.924, 18.616], [1.785, 8.25, 20.669], [5.286, 1.157, 16.983], [1.788, 0.275, 20.864], [3.538, 9.662, 21.153], [5.288, 8.25, 20.671], [6.945, 5.314, 17.13], [0.041, 5.846, 22.677], [3.538, 3.039, 22.624], [8.788, 5.523, 20.867], [0.038, 8.285, 22.626], [5.286, 2.999, 20.668], [7.034, 3.038, 22.623], [7.037, 8.288, 22.628], [3.539, 0.599, 22.677], [3.391, 10.031, 15.069], [5.359, 6.6, 17.047], [3.552, 9.402, 18.982], [3.538, 4.41, 21.153], [0.038, 9.66, 21.155], [0.11, 9.754, 15.129], [8.795, 4.343, 16.978], [0.038, 3.037, 22.622], [7.037, 0.598, 22.682], [1.788, 3.0, 20.668], [5.19, 9.096, 16.988], [0.054, 4.144, 19.0], [3.539, 5.848, 22.68], [0.101, 9.402, 19.011], [8.787, 8.25, 20.671], [5.29, 0.274, 20.863], [0.044, 0.03, 17.102], [3.526, 6.866, 18.82], [5.287, 5.524, 20.864], [1.813, 9.182, 17.036], [7.037, 9.661, 21.157], [3.528, 1.588, 18.697], [1.789, 6.995, 22.251], [5.292, 2.682, 18.473], [10.366, 1.638, 18.486], [7.039, 0.036, 17.162], [8.787, 0.274, 20.868], [7.164, 6.46, 15.252], [5.288, 1.746, 22.251], [7.264, 6.817, 18.501], [8.788, 1.746, 22.253], [5.287, 6.996, 22.253], [7.036, 5.849, 22.677], [3.549, 4.065, 18.958], [3.512, 0.103, 17.217], [7.025, 4.175, 18.994], [0.038, 0.598, 22.678], [1.789, 1.747, 22.251], [1.765, 6.657, 16.941], [1.784, 1.209, 16.96], [1.792, 7.926, 18.587], [7.036, 4.411, 21.152], [5.435, 3.99, 16.912], [0.039, 4.411, 21.152], [7.191, 1.665, 18.538], [1.68, 4.014, 16.92], [10.375, 6.817, 18.5], [8.813, 8.068, 18.66], [1.791, 5.525, 20.861], [0.172, 5.341, 17.085], [3.534, 8.289, 22.623], [8.787, 3.0, 20.669], [5.588, 7.883, 15.291], [10.34, 6.27, 15.292], [3.712, 7.095, 15.139], [8.731, 10.332, 14.392], [8.744, 1.056, 16.32], [8.826, 9.201, 17.107], [8.435, 4.382, 12.817], [1.69, 8.001, 15.108], [8.892, 6.37, 13.76], [3.548, 5.393, 17.091], [7.143, 6.646, 11.728]]}, "structure_after_r2SCAN": {"cell_angstrom": [10.5, 10.5, 28.0], "elements": "Si O O O O O O O O O Si Si O Si O O O O O Si O O Si Si Si O O Si O O O O O Si Si Si Si O O O Si O Si O O Si O Si O O O O O O O Si Si O O Si O Si Si O O Si O O O O O Si Hf Hf O Hf Hf O O O Hf O Hf O O O O O O O O O O O Hf Hf O O O O O O O O O O O Hf O O O Hf O Hf Hf O Hf O O Hf O Hf Hf O O Hf O O Hf O O Hf Hf O Hf O O O Hf O Hf O O Hf O O Dy O O O Dy Dy Dy O", "tags": "0100100000001111101000011001101000111101010101101010101100100110000111101112121222122222222111221122211212211212121112121222111221112121111212211111111111", "positions_angstrom": [[1.001, 0.464, 6.316], [0.778, 8.984, 10.029], [0.733, 9.462, 5.689], [10.414, 1.648, 5.974], [0.459, 7.344, 12.361], [9.079, 9.995, 8.653], [3.467, 5.588, 7.528], [7.79, 6.24, 5.328], [2.524, 7.428, 5.703], [0.857, 7.606, 7.641], [3.625, 1.691, 6.779], [9.263, 5.832, 5.91], [2.444, 1.239, 10.698], [4.177, 9.778, 13.385], [6.387, 2.558, 12.326], [5.489, 4.562, 11.031], [5.334, 8.706, 13.166], [1.061, 4.887, 7.877], [9.069, 1.774, 12.526], [0.24, 6.236, 8.27], [2.949, 3.075, 7.266], [9.174, 3.035, 8.007], [0.988, 7.881, 6.038], [6.5, 5.695, 10.507], [2.337, 2.853, 10.922], [4.939, 6.402, 5.38], [7.831, 2.153, 5.95], [9.968, 2.064, 11.152], [0.503, 6.345, 9.847], [4.55, 7.909, 7.46], [5.114, 2.077, 10.078], [6.599, 3.22, 8.007], [0.977, 0.293, 7.922], [2.572, 4.368, 8.14], [7.922, 2.983, 12.241], [0.114, 10.184, 9.178], [0.192, 7.628, 10.832], [7.183, 9.263, 10.544], [10.41, 6.859, 5.318], [6.975, 9.701, 15.012], [3.802, 6.824, 6.495], [8.471, 2.69, 10.469], [9.294, 2.764, 6.384], [7.64, 4.849, 9.66], [5.089, 1.95, 6.112], [7.857, 8.118, 11.468], [2.642, 3.845, 9.673], [7.906, 3.385, 8.984], [2.84, 9.404, 12.332], [3.947, 0.714, 8.013], [4.414, 0.679, 12.484], [9.305, 6.053, 7.535], [10.362, 0.827, 10.304], [6.349, 5.993, 7.49], [0.737, 3.044, 11.346], [5.09, 3.03, 11.411], [7.565, 9.588, 8.984], [6.233, 4.165, 5.553], [9.098, 7.746, 10.489], [6.339, 5.727, 5.883], [6.504, 0.295, 8.758], [5.0, 0.659, 9.242], [3.388, 0.069, 11.349], [2.498, 0.951, 5.868], [7.126, 8.416, 7.964], [6.422, 2.822, 6.42], [9.533, 4.225, 5.658], [8.394, 8.502, 12.905], [5.685, 6.843, 9.691], [3.554, 3.187, 11.958], [4.323, 10.01, 10.146], [5.906, 7.376, 8.195], [1.917, 2.613, 18.134], [8.93, 2.78, 18.151], [7.136, 9.302, 18.645], [8.925, 6.912, 21.891], [5.395, 7.787, 18.29], [1.921, 8.166, 20.307], [5.405, 1.083, 16.684], [1.924, 0.192, 20.502], [3.674, 9.578, 20.79], [5.424, 8.166, 20.309], [7.075, 5.215, 16.814], [0.177, 5.762, 22.315], [3.674, 2.956, 22.262], [8.924, 5.44, 20.505], [0.174, 8.202, 22.264], [5.422, 2.916, 20.305], [7.17, 2.954, 22.261], [7.173, 8.205, 22.266], [3.675, 0.515, 22.315], [3.621, 9.972, 14.848], [5.486, 6.496, 16.695], [3.67, 9.283, 18.644], [3.674, 4.327, 20.79], [0.174, 9.577, 20.793], [0.292, 9.749, 14.822], [8.926, 4.255, 16.6], [0.174, 2.954, 22.26], [7.173, 0.515, 22.32], [1.924, 2.917, 20.306], [5.334, 9.006, 16.715], [0.175, 4.063, 18.63], [3.675, 5.765, 22.318], [0.214, 9.32, 18.64], [8.923, 8.167, 20.309], [5.426, 0.191, 20.501], [0.222, -0.045, 16.821], [3.66, 6.75, 18.453], [5.423, 5.441, 20.502], [1.94, 9.084, 16.698], [7.173, 9.577, 20.795], [3.658, 1.496, 18.397], [1.925, 6.912, 21.889], [5.408, 2.614, 18.141], [10.53, 1.554, 18.191], [7.138, -0.023, 16.901], [8.923, 0.19, 20.506], [7.279, 6.433, 14.96], [5.424, 1.662, 21.889], [7.405, 6.742, 18.149], [8.924, 1.663, 21.89], [5.423, 6.912, 21.891], [7.172, 5.766, 22.315], [3.684, 3.981, 18.577], [3.649, 0.005, 16.934], [7.162, 4.096, 18.621], [0.174, 0.515, 22.316], [1.925, 1.664, 21.889], [1.896, 6.546, 16.602], [1.934, 1.125, 16.641], [1.933, 7.819, 18.24], [7.172, 4.328, 20.79], [5.575, 3.893, 16.548], [0.175, 4.328, 20.79], [7.298, 1.585, 18.256], [1.802, 3.91, 16.565], [10.498, 6.745, 18.163], [8.944, 8.012, 18.286], [1.927, 5.442, 20.499], [0.308, 5.242, 16.796], [3.67, 8.206, 22.261], [8.923, 2.916, 20.307], [5.693, 7.846, 15.001], [10.47, 6.244, 15.03], [3.83, 7.089, 14.791], [8.854, 10.299, 14.234], [8.874, 1.046, 16.12], [8.954, 9.112, 16.675], [8.444, 4.354, 12.704], [1.735, 7.896, 14.759], [8.978, 6.341, 13.6], [3.675, 5.289, 16.722], [7.154, 6.628, 11.67]]}, "notes_on_the_results": {"known_limit": "Where our DFT code holds a lanthanide's 4f shell in the core, it uses pslibrary's PAW files with an added f projector. That projector was set by agreement with VASP, so a repeat in VASP isn't wholly independent. "}, "run_times": ["melt and quench of 2 cells with the learned potential PET-MAD, 64 runs (154 atoms): 2,453 to 8,651 s each on 4 vCPUs (AMD EPYC, Intel Xeon).", "r²SCAN relaxation in our DFT code, 128 runs (154 atoms): 119 to 1,497 s each on 16 vCPUs (AMD EPYC, Intel Xeon).", "HSE06 single point in our DFT code, 4 runs (154 atoms): 420 to 805 s each on 16 vCPUs (AMD EPYC, Intel Xeon)."]}